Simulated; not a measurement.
{"formula": "KMnInI4", "space_group": "P2_1/m", "property": "relaxed structure and formation energy", "method": {"name": "r²SCAN+U+rVV10 (U = 1.7 eV on Mn)", "program": "our DFT code", "known_error": "On oxides and halides with a U in our tests, it missed measured formation enthalpies by 0.03 eV per atom and volumes by 2% on average. Its competing phases and elements may have used any of our builds. Put on one zero, their energies agreed within 0.13 meV per atom in nine of ten, but about one magnetic run in fifty ended in another state."}, "notes": ["A learned potential took the relaxation's first steps, and DFT finished it. No distortion of lower symmetry was looked for, except any that an order of spins or orbitals brings, so the crystal may be unstable against one.", "The values with spin–orbit coupling rest on a further run, with no atom moved and the spins started along c. All the others leave it out. In our tests on six compounds, our DFT code and VASP differed by 0.01 eV per atom on average in the coupling's effect on the formation energy.", "The hull is built from a list of measured and predicted phases of these elements, in the same method. Most of those were relaxed by a learned potential and then loosely by DFT, which in a few left the potential's cell as it was.", "The energies of the metals with a U, and of O₂, F₂ and Cl₂, each have a shift that is fitted to measured formation enthalpies.", "A label such as I1 counts that element's sites, in the structure's order.", "The formation energy is relative to bcc K, Mn's fitted energy, fcc In and solid I₂.", "Our list of phases has no other structure of this formula, so none was compared.", "In our tests on five chlorides and bromides, the gap in r²SCAN with a U was up to 1.5 eV too narrow.", "r²SCAN+U+rVV10 can choose the wrong magnetic order, or give one to a crystal that really has none."], "values": {"formation_energy_eV_per_atom": -0.956, "energy_above_hull_meV_per_atom": 40, "band_gap_eV": 3.07, "gap_is_direct": false, "least_direct_gap_eV": 3.25, "density_g_per_cm3": 4.24, "volume_Å3_per_atom": 40.11, "magnetic_order": "antiferromagnetic", "kind_of_order_is_decided_in_this_method": true, "net_moment_μB_per_formula_unit": 0.0, "formation_energy_with_spin_orbit_eV_per_atom": -0.939, "band_gap_with_spin_orbit_eV": 2.98, "dimensions_of_bonding": 3, "is_polar": false, "nearest_neighbours_Å": {"Mn–I": 2.69, "In–I": 3.47, "K–I": 3.49}, "neighbours": {"K": "8 I (6 at 3.49 to 3.58 and 2 at 4.24 Å) and 2 Mn at 4.06 and 4.23 Å [1 more I at 4.89 Å]", "Mn": "4 I (1 at 2.69, 1 at 2.70 and 2 at 2.72 Å) [MnI₄ tetrahedron, angles 98 to 117°]", "In": "6 I (1 at 3.47, 2 at 3.51 and 3 at 3.52 Å) [InI₆ trigonal prism; 2 more I at 4.22 Å]", "I1": "1 Mn at 2.69 Å, 1 In at 3.47 Å and 1 K at 3.49 Å", "I2": "1 Mn at 2.70 Å, 3 K (1 at 3.51 and 2 at 4.24 Å) and 1 In at 3.52 Å", "I3": "1 Mn at 2.72 Å, 2 In at 3.51 and 3.52 Å and 2 K at 3.57 and 3.58 Å"}, "lowest_mixture_of_other_formulas": [{"formula": "KMnI3", "space_group": "Pnma", "share_of_atoms": 0.714, "formation_energy_eV_per_atom": -1.186, "structure_is_by_analogy": true}, {"formula": "InI", "space_group": "Cmcm", "share_of_atoms": 0.286, "formation_energy_eV_per_atom": -0.522, "structure_is_from": "the Materials Project"}], "energy_above_that_mixture_meV_per_atom": 40}, "structure": {"cell": {"a": 7.913, "b": 7.995, "c": 9.309, "beta": 107.52}, "sites": [["K", "2e", 0.2311, 0.25, 0.0592], ["Mn", "2e", 0.7691, 0.25, 0.1979], ["In", "2e", 0.2395, 0.25, 0.5589], ["I", "2e", 0.5796, 0.25, 0.3943], ["I", "2e", 0.5827, 0.25, 0.9022], ["I", "4f", -0.0064, 0.0067, 0.7409]], "relaxed_in": "r²SCAN+U+rVV10 (U = 1.7 eV on Mn)", "before_relaxation": {"source": "a calculated one from the Alexandria database", "space_group": "P2_1/m", "cell": {"a": 8.028, "b": 8.241, "c": 9.597, "beta": 107.89}, "sites": [["K", "2e", 0.2222, 0.25, 0.0548], ["Mn", "2e", 0.7663, 0.25, 0.2001], ["In", "2e", 0.2449, 0.25, 0.563], ["I", "2e", 0.5723, 0.25, 0.3821], ["I", "2e", 0.5866, 0.25, 0.9139], ["I", "4f", 0.0045, 0.0015, 0.7363]]}}, "notes_on_the_results": {"notes": ["Through its 4 I, Mn shares an edge with 1 In, and corners with 4 In. Through its 6 I, In shares edges with 1 Mn and 2 In, and corners with 4 Mn. That count leaves out K.", "Occupations of the d shells' natural orbitals, out of 1 for each spin, with U = 1.7 eV on Mn: Mn, majority 1.00 × 3, 0.99 × 2 and minority 0.09, 0.08 × 2, 0.04, 0.03.", "The band gap is indirect, from the zone-boundary point k = (0, 0.5, 0.5) to Γ. The least direct gap lies at a point near k = (0, 0.25, 0.5). Here k is in the reciprocal axes of the conventional cell."]}, "run_times": {"relaxation_and_ground_state": ["The learned potential PET-OMat, first guess at the structure, which DFT may not use (14 atoms): 12 s on 4 vCPUs (AMD EPYC).", "Our DFT code, r²SCAN+U+rVV10 single point, 13 runs (spin-polarised): from 5 s (14 atoms, 24 k-points, light settings) to 21 s (28 atoms, 12 k-points, light settings) on 16 vCPUs, summing to 2.6 min.", "Our DFT code, r²SCAN+U+rVV10 relaxation, 3 runs (14 atoms, spin-polarised): from 30 s (72 k-points, 2 steps) to 41 s (3×3×3 k-mesh, 8 steps) on 16 vCPUs (Intel Xeon), summing to 1.8 min.", "Our DFT code, r²SCAN+U+rVV10 single point with band energies, 3 runs (14 atoms, spin-polarised): from 15 s (18 k-points, bands at 13 k-points) to 82 s (72 k-points, bands at 40 k-points) on 16 vCPUs (Intel Xeon), summing to 2.8 min.", "Our DFT code, r²SCAN+U+rVV10+SOC single point with band energies (14 atoms, 18 k-points, bands at 13 k-points): 57 s on 16 vCPUs (Intel Xeon).", "Together these used 2.2 vCPU-hours."]}}